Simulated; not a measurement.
{"formula": "SrSnS3", "space_group": "Pnma", "property": "point defect", "of": {"defect": "Sb on Sn's site"}, "method": {"name": "DD-RSH-CAM supercell at one k-point, with the atoms held where r²SCAN left them after a search in PBEsol, and corrected for its size", "program": "VASP 6.6.1, with our DFT code for the band gap and the permittivities, and pydefect 0.10.1 for the correction", "known_error": "Seventeen donors' levels were 0.19 eV from measured ones on average, but the six deeper than 0.1 eV were 0.4 off and the worst 1.7."}, "notes": ["Charges from +1 to −1 were calculated, in a supercell of 80 atoms whose images lie 11.4 Å apart. There, at one mean-value k-point, away from Γ, VASP relaxed eleven defect structures with PBEsol, and then, with r²SCAN, the best at each charge that the defect held. A relaxation stops, often at its first step in the second functional, once it is predicted to gain under 4 meV more in the first or 8 meV in the second, and that gain is counted. One that runs out of steps may have up to 50 meV left. The size correction (after Kumagai and Oba) uses a static permittivity of 14 to 20 by axis.", "VASP then ran DD-RSH-CAM on four of the defect's structures and on the perfect cell, with the atoms held. Those are the states that were stable in r²SCAN or might become so, and the hybrid hasn't tested any other charge. The valence-band top is the perfect cell's highest level, moved by r²SCAN's step from its k-point to the true top, and the gap of 1.9 eV is DD-RSH-CAM's by our DFT code. These values leave out spin–orbit coupling, which hardly changes the ground state's gap. DD-RSH-CAM's share of exact exchange falls from 100% at short range to 14% at long range, which is the inverse of the crystal's electronic permittivity, and is half way between at 0.4 Å.", "Only the nearest neighbours are listed, so longer bonds may be left out.", "The remaining notes are on the crystal's structure and ground state.", "The gap in r²SCAN is typically 20 to 30% too narrow, by our tests."], "caution": "Some of these results are doubtful; see the notes after them.", "structure": {"cell": {"a": 8.336, "b": 3.888, "c": 14.179}, "sites": [["Sr", "4c", 0.0754, 0.25, 0.1769], ["Sn", "4c", 0.3278, 0.25, 0.9422], ["S", "4c", 0.2039, 0.25, 0.785], ["S", "4c", 0.3472, 0.25, 0.5047], ["S", "4c", 0.4737, 0.25, 0.1043]], "relaxed_in": "r²SCAN", "starting_structure": "a calculated one from the Materials Project"}, "values": {"host_band_gap_eV": 1.92, "stable_charges": [1, 0, -1], "transition_levels": [{"charges": "+1/0", "above_valence_band_eV": 1.23, "below_conduction_band_eV": 0.69}, {"charges": "0/-1", "above_valence_band_eV": 1.32, "below_conduction_band_eV": 0.6}]}, "ground_state": {"method": "r²SCAN", "program": "our DFT code", "energy_above_hull_meV_per_atom": 4, "magnetic_order": "none"}, "notes_on_the_results": {"notes": ["As the Fermi level rises through the gap, the defect's charge goes from +1 to 0, then −1. (+1/0) lies 1.23 eV above the valence-band top and 0.69 eV below the conduction-band bottom. (0/−1) lies 1.32 eV above the valence-band top and 0.60 eV below the conduction-band bottom.", "Counting from the valence-band top, the study from r²SCAN's energies, in HSE06's gap of 1.6 eV, has (+1/0) at 0.81 eV; (0/−1) unsettled at 1.27 eV. That puts (+1/0) 0.80 eV below HSE06's conduction-band bottom. That study's energy at a charge of 0 isn't plain r²SCAN's, whose self-interaction tends to spread a carrier. The trapped electron's energy is taken from its orbital, as calculated in the same structure without that carrier. Not all of that study's levels are settled.", "At a charge of +1, it has 6 S at 2.44 to 2.61 Å, where Sn had 6 S at 2.46 to 2.64 Å. At a charge of 0, with one unpaired electron and 77% of the atoms' spin on one Sb and five S, it has 6 S at 2.47 to 2.69 Å, where Sn had 6 S at 2.46 to 2.64 Å. At a charge of −1, it has 6 S at 2.53 to 2.84 Å, where Sn had 6 S at 2.46 to 2.64 Å.", "With self-interaction taken out, the study in r²SCAN traps an electron 0.80 eV from the conduction-band bottom, at a charge of 0. Methods can differ by half an eV or more on such a carrier, even on one structure.", "The charge 0 is stable by only 0.05 eV, which is within this method's error, so it may not be stable at all."]}, "run_times": {"this_property": ["Our DFT code, r²SCAN DFPT permittivity and Born charges with their ground state (20 atoms, 60 k-points, further k-points of its own for the field's response): 56 s on 16 vCPUs (AMD EPYC).", "Our DFT code, RPA@r²SCAN dielectric matrix at one q-point with its ground state (20 atoms, 2 k-points, 1,917 empty bands, 150 eV screening cutoff): 73 s on 16 vCPUs (AMD EPYC).", "Our DFT code, DD-RSH-CAM single point (20 atoms, 32 k-points): 2.6 min on 32 vCPUs (Intel Xeon).", "Our DFT code, DD-RSH-CAM's screened stand-in single point with band energies (20 atoms, 32 k-points, bands at 4 k-points): 1.7 min on 32 vCPUs (AMD EPYC).", "Our DFT code, r²SCAN single point (20 atoms, 24 k-points): 17 s on 4 vCPUs (AMD EPYC).", "Our DFT code, HSE06 single point with band energies (20 atoms, 32 k-points, bands at 4 k-points): 2.6 min on 32 vCPUs (AMD EPYC).", "Our DFT code, r²SCAN single point with band energies (20 atoms, 42 k-points, bands at 4 k-points): 23 s on 4 vCPUs (AMD EPYC).", "Our DFT code, r²SCAN DFPT Γ-point phonons, permittivity and Born charges with their ground state (20 atoms, 60 k-points, further k-points of its own for the field's response): 1.7 min on 16 vCPUs (AMD EPYC).", "pydefect, finite-size charge corrections, 18 runs: 2 to 4 s each on 4 vCPUs (AMD EPYC), summing to 45 s.", "Its runs, timed or not, include those on the perfect crystal, and the semilocal search for the defect's structures."]}}